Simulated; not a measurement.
{"formula": "Zr2CrPt9", "space_group": "P4/mmm", "property": "Bader charges", "method": {"name": "r²SCAN, with Bader's analysis of the density", "program": "our DFT code", "known_error": "In our tests on over 100 crystals, our DFT code's and VASP's mean charges of an element differed by 0.01 e in the median, and by about 0.3 e at most, in perchlorates, where our DFT code's match a calculation with all the electrons."}, "notes": ["Sites are numbered by element in the order of the structure's list, and are given only where an element's atoms differ by 0.05 e or more.", "A Bader charge is not an oxidation state: in a salt it's usually smaller, and in an alloy it also counts how the atoms share the space.", "Our own script averages the atoms' charges, and gives any maximum of the density on a bond between two like atoms of a non-metal or metalloid to those atoms.", "Electrons between the atoms, as in an electride, count as an atom's unless the density has a maximum there.", "The values leave out spin–orbit coupling.", "The remaining notes are on the crystal's structure and ground state.", "r²SCAN puts the magnetic metals Cr, Fe and Co too low in energy beside many of their compounds, so one that has been made can seem unstable, most of all where that element is among its competing phases.", "r²SCAN can give a metal moments that are too large, or that the real one lacks, and can choose the wrong order."], "caution": "The crystal's structure or ground state is in some doubt; see the notes after the results.", "values": {"mean_charges_e": {"Zr": 1.95, "Cr": 1.14, "Pt": -0.56}, "charges_of_unlike_sites_e": {"Pt1": -0.44, "Pt2": -0.61, "Pt3": -0.63, "Pt4": -0.53}, "mean_basin_volumes_Å3": {"Zr": 11.3, "Cr": 10.0, "Pt": 17.5}}, "structure": {"cell": {"a": 3.987, "c": 11.954}, "sites": [["Zr", "2g", 0, 0, 0.3277], ["Cr", "1a", 0, 0, 0], ["Pt", "1c", 0.5, 0.5, 0], ["Pt", "2e", 0, 0.5, 0.5], ["Pt", "2h", 0.5, 0.5, 0.332], ["Pt", "4i", 0, 0.5, 0.1636]], "relaxed_in": "r²SCAN", "starting_structure": "a calculated one from the Alexandria database"}, "ground_state": {"method": "r²SCAN", "program": "our DFT code", "energy_above_hull_meV_per_atom": 8, "magnetic_order": "ferromagnetic", "kind_of_order_is_decided_in_this_method": false}, "notes_on_the_results": {"notes": ["The remaining notes are on the crystal's structure and ground state.", "The magnetic order is undecided, since the lowest states are too close to rank with confidence."]}, "run_times": {"this_property": ["Our DFT code, r²SCAN single point with Bader charges (12 atoms, 648 k-points, spin-polarised): 36 s on 16 vCPUs (Intel Xeon)."]}}